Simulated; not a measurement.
{"formula": "Ca2BiMnO6", "space_group": "Cmc2_1", "property": "band gap", "method": {"name": "HSE06, without phonons or spin–orbit coupling, but for the values that name the coupling", "program": "dft", "known_error": "In our tests on 44 magnetic insulators of 3d metals, HSE06 missed the measured gap, mostly an edge of absorption, by 0.7 eV on average, and was usually too wide."}, "notes": ["The least direct gap is taken within one spin.", "HSE06's band edges were sought on its k-mesh, at points where the ground state's bands lie at or near their edges, and where its own levels pointed to a narrower gap. So a place that symmetry doesn't fix is usually taken from those bands, and is only rough.", "Excitations within a partly filled d shell can absorb light far below this gap.", "That is with the moments along c, and is only an estimate, since a magnet's band edges may be other states in the two methods.", "Coordinates of k are in the reciprocal axes of the conventional cell.", "The remaining notes are on the crystal's structure and ground state.", "r²SCAN+U can choose the wrong magnetic order, or give one to a crystal that really has none."], "structure": {"cell": {"a": 8.851, "b": 11.848, "c": 5.533}, "sites": [["Ca", "8b", 0.196, 0.1057, 0], ["Bi", "4a", 0, 0.4088, 0.0123], ["Mn", "4a", 0, 0.1835, 0.4508], ["O", "4a", 0, 0.0531, 0.319], ["O", "4a", 0, 0.183, 0.7558], ["O", "8b", 0.1523, 0.4967, 0.7515], ["O", "8b", 0.1551, 0.2453, 0.3307]], "relaxed_in": "r²SCAN+U (U = 1.7 eV on Mn)", "starting_structure": "a calculated one from the Open Quantum Materials Database"}, "values": {"band_gap_eV": 3.0, "gap_type": "indirect", "valence_top_at": "near k = (0.01, 0.98, 0.36)", "conduction_bottom_at": "Γ", "least_direct_gap_eV": 3.09, "least_direct_gap_at": "near k = (0, 0.67, 0.25)", "band_gap_with_spin_orbit_eV": 3.01, "sizes_of_the_largest_moments_within_atomic_spheres_μB": {"Mn": 1.59}}, "ground_state": {"method": "r²SCAN+U", "program": "dft", "energy_above_hull_meV_per_atom": 44, "band_gap_eV": 1.86, "band_gap_with_spin_orbit_eV": 1.87, "magnetic_order": "ferromagnetic"}, "notes_on_the_results": {"notes": ["Both edges belong to the majority spin.", "The gap with spin–orbit coupling is HSE06's, plus the 0.01 eV that the coupling adds to the gap in r²SCAN+U on this structure."]}, "run_times": {"this_property": ["HSE06 single point with band energies (20 atoms, 36 k-points, bands at 6 k-points, spin-polarised): 1.9 min on 16 vCPUs (AMD EPYC)."]}}